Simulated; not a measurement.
{"formula": "La2Si2O7", "space_group": "C2/m", "property": "lattice thermal conductivity", "of": {"temperature_K": 300}, "method": {"name": "harmonic phonons by finite displacements in r²SCAN", "program": "Our DFT code for the forces and phonopy 4.13 for the interpolation, with our own scripts for the force constants and sums", "known_error": "In our tests of r²SCAN, 11 of 136 crystals with a measured structure had an imaginary mode, and in 7 crystals whose lowest mode was at 20i to 73i cm⁻¹, VASP's lay within 9 cm⁻¹ of it."}, "notes": ["Wavevectors q are in the reciprocal axes of the conventional cell.", "The remaining notes are on the crystal's structure and ground state.", "The gap in r²SCAN is typically 20 to 30% too narrow, by our tests."], "caution": "The crystal's structure or ground state is in some doubt; see the notes after the results.", "structure": {"cell": {"a": 7.269, "b": 9.497, "c": 4.771, "beta": 100.81}, "sites": [["La", "4g", 0, 0.3029, 0], ["Si", "4i", 0.2116, 0, 0.4194], ["O", "2c", 0, 0, 0.5], ["O", "4i", 0.3647, 0, 0.7146], ["O", "8j", 0.2344, 0.1415, 0.2347]], "relaxed_in": "r²SCAN", "starting_structure": "a calculated one from the Alexandria database"}, "values": {"conductivity_W_per_m_K": null}, "ground_state": {"method": "r²SCAN", "program": "our DFT code", "energy_above_hull_meV_per_atom": 62, "magnetic_order": "none"}, "notes_on_the_results": {"notes": ["No conductivity was calculated, since the Boltzmann equation needs every phonon to be real.", "There are imaginary modes at 1 of the 9 wavevectors that were calculated. The lowest calculated mode is 17i cm⁻¹ at q = (0, 0, 1/2). It has 52% of its kinetic energy on La and 42% on O. O moves furthest. So the crystal would probably distort at 0 K, unless zero-point motion prevents it. Heat can make such a structure stable, which harmonic phonons can't show. The interpolation between the waves goes down to 32i cm⁻¹, which may be its own error.", "The remaining notes are on the crystal's structure and ground state.", "The crystal lies 62 meV per atom above another structure of this formula, in space group P4_1."]}, "run_times": {"this_property": ["Our DFT code, r²SCAN single point, 23 runs (11 atoms, 128 k-points): 14 to 27 s each on 4 vCPUs (AMD EPYC), summing to 9.2 min.", "Our DFT code, r²SCAN single point, 104 runs: from 11 s (22 atoms, 64 k-points) to 45 s (44 atoms, 32 k-points) on 16 vCPUs (AMD EPYC), summing to 37 min.", "Our DFT code, r²SCAN DFPT permittivity and Born charges with their ground state (11 atoms, 75 k-points, further k-points of its own for the field's response): 11 s on 16 vCPUs (AMD EPYC).", "phonopy, phonon spectrum and thermal properties from given force constants (11 atoms): 3 s on 4 vCPUs (AMD EPYC).", "phonopy, phonon density of states from given force constants (11 atoms): 2 s on 4 vCPUs (AMD EPYC).", "Together these used 10 vCPU-hours."]}}